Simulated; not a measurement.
{"formula": "Ti5Si3", "space_group": "P6_3/mcm", "property": "thermal expansion", "method": {"name": "the quasi-harmonic approximation to first order (Grüneisen's relation), by finite displacements in r²SCAN", "program": "The DFT code for the forces and stresses, with our own scripts for the phonons and their sums", "known_error": "In our test of r²SCAN on 24 metals, mostly elements, the mean coefficient near 300 K was typically 10% from the measured one, and nine in ten were within 27%, while along an axis r²SCAN and PBEsol differed by up to 7 × 10⁻⁶/K in seven metals, and by 17 in a layered one."}, "notes": ["The phonons are frozen waves at one special wavevector, in a supercell of 32 atoms, with the crystal pulled and pushed by up to 0.8%.", "The modes and the stiffness are kept as at 0 K, so above 300 K a real crystal's coefficient usually rises further than these do.", "The full quasi-harmonic approximation, which lets the crystal soften as it swells, is no surer than the first order. Here it takes each frequency as a straight line in the strain, which raised its value by 1 to 8% in our test on seven cubic crystals.", "In our test, a finer set of wavevectors typically moved the Grüneisen parameter of a group of modes by under 0.1, but by up to 0.4, and its mean frequency by up to 6%.", "In a metal the axes are much less sure than their mean.", "Left out are defects, melting and other changes of phase, and any anharmonicity beyond the modes' shift with strain.", "The electrons are smeared by 0.25 eV, which weakens any anomaly that comes from the Fermi surface.", "A mean coefficient is over the directions, and at one temperature unless a range is named. The bulk moduli are Reuss's bound. Those at 0 and 300 K are the static lattice's at those temperatures' volumes, so they have only the softening that comes from swelling. The modes are grouped by frequency, and their Grüneisen parameters are weighted by heat capacity. Those, the thermal pressures and any compliances are at the volume of 0 K with zero-point motion, and the mean coefficient is the thermal pressure over three times the modulus there."], "caution": "Some of these results are doubtful; see the notes after them.", "structure": {"cell": {"a": 7.446, "c": 5.109}, "sites": [["Ti", "4d", "1/3", "2/3", 0], ["Ti", "6g", 0.2505, 0, 0.25], ["Si", "6g", 0.608, 0, 0.25]], "relaxed_in": "r²SCAN", "starting_structure": "a measured one from the Crystallography Open Database"}, "values": {"mean_linear_expansion_at_300_K_1e-6_per_K": 7.7, "expansion_by_axis_at_300_K_1e-6_per_K": {"a": 4.8, "b": 4.8, "c": 13.7}, "thermal_pressure_by_axis_at_300_K_MPa_per_K": {"a": 2.7, "b": 2.7, "c": 4.3}, "compliances_at_0_K_per_TPa": {"S11 + S12": 2.56, "S13": -0.49, "S33": 3.79}, "mean_linear_expansion_by_temperature_1e-6_per_K": {"100 K": 3.3, "200 K": 6.5, "300 K": 7.7, "400 K": 8.2, "500 K": 8.5, "700 K": 8.8, "1000 K": 9.1, "1300 K": null}, "mean_linear_expansion_from_300_to_1000_K_1e-6_per_K": 8.7, "fully_quasi_harmonic_expansion_at_300_K_1e-6_per_K": 8.0, "electrons_part_of_expansion_1e-6_per_K": 0.1, "mean_gruneisen_parameter_at_300_K": 1.4, "mean_frequency_by_third_of_the_modes_cm-1": {"lowest": 175, "middle": 252, "highest": 370}, "gruneisen_parameter_by_third_of_the_modes": {"lowest": 1.5, "middle": 1.3, "highest": 1.5}, "part_of_mean_expansion_by_third_of_the_modes_1e-6_per_K": {"lowest": 2.9, "middle": 2.4, "highest": 2.4}, "thermal_pressure_at_300_K_MPa_per_K": 3.3, "zero_point_swelling_percent_of_volume": 0.5, "volume_at_300_K_Å3_per_atom": 15.47, "density_at_300_K_g_per_cm3": 4.34, "static_bulk_modulus_GPa": 146, "bulk_modulus_at_0_K_GPa": 144, "bulk_modulus_at_300_K_GPa": 142, "heat_capacity_at_constant_pressure_at_300_K_J_per_K_mol_atoms": 22.2, "specific_heat_at_300_K_J_per_g_K": 0.55, "electrons_part_of_heat_capacity_J_per_K_mol_atoms": 0.4}, "measured": ["The measured bulk modulus is 140 GPa, at room temperature, from the elastic constants, on a single crystal (Kishida et al., Acta Materialia, 2010).", "The measured linear thermal expansion is 16.64 × 10⁻⁶/K, along c, from 298 to 873 K, by x-ray diffraction, on an arc-melted and annealed alloy (Rodrigues et al., Intermetallics, 2006). Expansion usually quickens as a crystal warms, so a value that takes in higher temperatures tends to lie above the one at 300 K.", "The measured linear thermal expansion is 5.98 × 10⁻⁶/K, in the basal plane, from 298 to 873 K, by x-ray diffraction, on an arc-melted and annealed alloy (Rodrigues et al., Intermetallics, 2006). Expansion usually quickens as a crystal warms, so a value that takes in higher temperatures tends to lie above the one at 300 K.", "Measured: density 4.32 g/cm³ (hexagonal, X-ray density).", "Measured: density 4.3 g/cm³.", "Measured: heat capacity 23.4 J/(K·mol of atoms) (298.15 K).", "Measured: heat capacity 187 J/(mol K) (298.15 K).", "Measured: linear thermal expansion coefficient 11 10⁻⁶/K (D8_8, Mn5Si3 type).", "Measured: linear thermal expansion coefficient 22.2 10⁻⁶/K (D8_8, along c, 300 K).", "Measured: linear thermal expansion coefficient 11 10⁻⁶/K (298 K).", "Measured: linear thermal expansion coefficient 7 10⁻⁶/K (hexagonal, in the basal plane, 298 to 1273 K).", "Measured: linear thermal expansion coefficient 16.62 10⁻⁶/K (along c).", "Measured: linear thermal expansion coefficient 15.6 10⁻⁶/K (hexagonal, along c, 298 to 1273 K).", "Measured: volume 15.57 Å³/atom (diffraction)."], "ground_state": {"method": "r²SCAN", "program": "dft", "energy_above_hull_meV_per_atom": 0, "magnetic_order": "none"}, "notes_on_the_results": {"notes": ["The wavevectors were chosen by the learned potentials PET-OMAD and PET-MAD, which give 8.2 and 7.2 × 10⁻⁶/K for the mean coefficient, on structures that the potentials relaxed and DFT didn't. In our tests such a set typically missed a denser one's mean coefficient by 1%, and one time in ten by 4%, and an axis by three times as much.", "By 1300 K its length along an axis has changed by over 1.7%, beyond which this first-order theory isn't trusted. At face value, and if the crystal stays solid, its mean coefficient is 9.3 × 10⁻⁶/K at 1300 K, which isn't counted as a result.", "No mode at these wavevectors has a negative Grüneisen parameter.", "In DFT the crystal passes our test of stability at the wavevectors that give these numbers, near the volume that zero-point motion gives it. It is stable throughout the zone in the learned potentials PET-OMAD, PET-MAD and PET-OMat, on structures that the potentials relaxed and DFT didn't.", "A separate calculation of its harmonic spectrum, by frozen waves, found no imaginary mode at its own wavevectors."]}, "run_times": {"this_property": ["The learned potential PET-OMAD, relaxation, and quasi-harmonic phonons in supercells (16-atom unit cell): 90 s on 4 vCPUs (Intel Xeon).", "The learned potential PET-MAD, relaxation, and quasi-harmonic phonons in supercells (16-atom unit cell): 2.2 min on 4 vCPUs (Intel Xeon).", "The learned potential PET-OMat, relaxation, and quasi-harmonic phonons in supercells (16-atom unit cell): 88 s on 4 vCPUs (Intel Xeon).", "r²SCAN single point, 14 runs (16 atoms, 200 k-points): 11 to 23 s each on 4 vCPUs, summing to 3.9 min.", "r²SCAN single point, 12 runs (32 atoms, 75 k-points): 32 to 91 s each on 16 vCPUs (AMD EPYC), summing to 11 min.", "Together these used 3.5 vCPU-hours."]}}